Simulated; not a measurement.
{"material": "amorphous Si₆₂N₃₂H₆ at 2.383 g/cm³", "nominal_atomic_percent": {"H": 6.0, "N": 32.0, "Si": 62.0}, "how_its_cells_were_made": "Learned potentials (NEPs) cooled 6 melts of about 105 atoms (starting temperature 3400 to 3700 K) at 7.4 to 33 K/ps, at the stated density. Of several coolings of each, the amorphous one of lowest energy was annealed by the learned potential PET-MAD. The amorphous ones were 6 from NEP89. VASP, in r²SCAN+rVV10 without spin, then relaxed each glass's atoms at 0 K. Springs hindered gas molecules from forming while it was hot. The density is an input. So fast a quench leaves far more dangling bonds than a real film has, and the composition may really crystallise or unmix.", "cell": "Number 6 of 6. One cell's values scatter about the glass's.", "atoms_in_the_cell": {"H": 6, "N": 34, "Si": 65}, "structure": {"method": "A learned potential's quench, last relaxed in r²SCAN+rVV10 by our DFT code.", "cubic_cell_side_angstrom": 11.716, "positions_angstrom": {"H": [[10.29, 6.29, 6.02], [7.56, 7.71, 1.57], [8.43, 5.0, 5.09], [11.52, 0.06, 11.15], [5.02, 8.18, 11.46], [0.92, 3.59, 1.15]], "N": [[10.46, 2.18, 0.65], [0.94, 2.38, 10.45], [3.45, 4.8, 1.97], [5.49, 1.17, 0.61], [8.63, 4.48, 0.64], [5.86, 3.9, 0.67], [9.2, 4.42, 7.46], [11.13, 7.93, 9.03], [4.36, 6.99, 6.43], [3.12, 2.91, 8.44], [5.31, 7.25, 9.03], [0.05, 11.56, 6.57], [2.09, 5.53, 5.87], [3.62, 2.96, 11.26], [2.36, 3.31, 4.09], [9.98, 5.34, 10.05], [0.94, 6.31, 10.53], [7.83, 2.18, 1.91], [0.89, 5.43, 3.28], [11.05, 5.84, 0.98], [6.72, 6.25, 11.27], [3.22, 6.92, 3.78], [11.41, 4.04, 5.42], [7.54, 3.83, 9.91], [3.94, 5.75, 11.05], [2.8, 6.09, 8.54], [11.45, 10.56, 4.09], [0.14, 1.66, 4.2], [0.12, 5.43, 7.91], [4.62, 4.71, 4.72], [1.76, 7.3, 1.39], [10.21, 3.87, 2.88], [11.14, 8.42, 0.04], [5.03, 2.58, 3.02]], "Si": [[2.33, 6.1, 2.51], [5.77, 9.15, 4.16], [10.47, 9.2, 1.51], [7.79, 7.52, 6.71], [2.95, 10.01, 5.59], [11.33, 6.2, 9.38], [4.67, 3.72, 7.99], [1.23, 4.53, 4.73], [4.43, 6.17, 8.0], [8.12, 0.55, 2.64], [10.03, 0.87, 11.3], [3.64, 6.06, 5.21], [7.41, 0.13, 6.12], [4.18, 4.38, 0.42], [2.77, 1.32, 7.78], [9.62, 5.74, 0.02], [6.11, 2.48, 1.64], [9.93, 7.62, 3.37], [1.57, 6.25, 7.36], [10.81, 9.15, 4.99], [7.71, 0.81, 8.36], [10.67, 5.0, 6.69], [8.71, 9.67, 5.95], [1.6, 0.59, 1.66], [10.58, 9.09, 10.22], [4.78, 1.73, 10.82], [11.15, 0.28, 4.99], [7.8, 8.08, 4.42], [2.45, 9.99, 9.97], [2.15, 8.96, 1.9], [5.61, 3.73, 5.84], [6.38, 2.64, 9.25], [10.98, 5.47, 2.67], [8.94, 10.88, 0.83], [9.15, 4.01, 9.18], [3.28, 0.67, 5.48], [9.9, 1.69, 9.05], [0.32, 10.96, 9.8], [3.9, 3.83, 3.38], [0.76, 9.93, 6.47], [0.43, 10.42, 2.51], [9.27, 3.15, 1.54], [4.1, 11.61, 9.35], [0.91, 8.48, 8.25], [9.04, 1.15, 4.79], [0.29, 0.79, 8.05], [7.91, 7.39, 0.15], [5.01, 11.39, 1.27], [2.44, 5.53, 10.12], [0.52, 2.39, 0.37], [6.03, 11.35, 3.39], [8.13, 9.53, 10.81], [6.55, 10.57, 9.27], [6.18, 8.53, 8.12], [5.33, 1.57, 4.56], [1.85, 1.66, 3.86], [10.61, 2.91, 4.31], [7.14, 4.58, 11.46], [4.8, 8.74, 6.32], [7.84, 5.07, 6.47], [2.34, 3.23, 10.06], [0.45, 7.0, 0.31], [2.94, 10.59, 0.48], [3.53, 8.65, 3.67], [5.22, 6.9, 10.73]]}}, "density": {"method": "It's an input.", "g_per_cm3": 2.38}, "pressure": {"method": "The static pressure at that density, in r²SCAN+rVV10 by our DFT code.", "known_error": "It was within 1.5 GPa of VASP's in 19 films. It depends on the quench, and isn't a prediction of a deposited film's stress.", "gpa": -4.1}, "thermal_conductivity": {"method": "Calculated by the harmonic theory of Allen and Feldman, in r²SCAN+rVV10 without spin, by our plane-wave PAW DFT code. That relaxed the cell's atoms again at its volume, to 0.003 eV/Å, and found its force constants by perturbation theory, at 500 eV and the k-point (¼, ¼, ¼). They were interpolated to 4×4×4 wavevectors, with the long-ranged forces of the Born charges. A mode's diffusivity sums its couplings to the others by the heat flux, and we gave that sum's delta function a Gaussian's standard deviation of 1.3 meV, which is four spacings of the lower half of the modes. The modes have Bose–Einstein statistics, and the structure is frozen at every temperature. Anharmonicity, the long free paths of sound waves, any electrons' heat and a film's interfaces are left out.", "known_error": "It failed its check, and can read far too low. For 17 films of silicon nitride, silicon and carbon at room temperature, it gave a median 0.7 of the measured value, and 0.4 to 1.0 for eight in ten. It told them apart no better than one constant does. Hydrogenated silicon came out at a third of the measured value, and a bulk diamond-like carbon at under a tenth. Three carbon films read 0.8 to 1.5 at room temperature, and 0.4 to 0.9 at 100 K.", "cautions": ["Some of these results are doubtful; see the notes after them."], "at_300_k_w_per_m_k": 0.821, "along_x_y_and_z_at_300_k_w_per_m_k": [0.878, 0.733, 0.851], "by_temperature_w_per_m_k": {"100 K": 0.402, "150 K": 0.577, "200 K": 0.692, "250 K": 0.768, "300 K": 0.821, "400 K": 0.886, "500 K": 0.923, "600 K": 0.945}, "notes_on_the_results": {"cautions": ["In this cell, halving or doubling the Gaussian changes the value at 100 K by 14%."]}}, "dielectric_response": {"method": "Perturbation theory in r²SCAN+rVV10 by our DFT code, on a shifted 2×2×2 mesh, with the ions' part from the harmonic modes at Γ. One soft mode can dominate that part in a cell.", "known_error": "These weren't checked against measurements, and defect levels in a quenched cell's gap can inflate them. In 16 cells the electronic constant was a median 7% above that of a method in VASP, and the static one 11%.", "electronic_dielectric_constant": 9.49, "static_dielectric_constant": 13.2, "mean_born_charges_e": {"H": -0.71, "N": -3.05, "Si": 1.66}}, "run_times": ["r²SCAN+rVV10 relaxation, perturbation theory with a field and Allen–Feldman sums in our DFT code (105 atoms): 563 s on 16 vCPUs (AMD EPYC)."]}